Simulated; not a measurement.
{"formula": "CdSiAs2", "space_group": "I-42d", "property": "the gap in a hybrid whose exact exchange follows the crystal's screening at every distance", "method": {"name": "a range-separated dielectric-dependent hybrid, starting from the crystal as relaxed in r²SCAN", "program": "dft", "run_in": "DD-RSH-CAM with spin–orbit coupling", "in_general": "DD-RSH-CAM (Chen et al., 2018, Phys. Rev. Materials 2, 073803) has full exact exchange at short range, and at long range a share 1/ε∞, by r²SCAN. Elements beyond Ni bring spin–orbit coupling, except beside some lanthanides. Zero-point motion is omitted. On 37 semiconductors without O or Cu, at measured cells, its mean error was 0.16 eV, and plain HSE06's 0.22. Many oxides' gaps are 0.5 to 1 eV too wide. The DFT code gives the permittivity, the screening and the levels. Our own scripts fit the range, and find the band edges, taking levels between the k-mesh's points from a like hybrid of shorter range."}, "notes": ["The DFT code calculated the crystal as relaxed in r²SCAN, with no atom moved, and made its orbitals self-consistent in the dielectric-dependent hybrid DD-RSH-CAM. Here its share of exact exchange falls from 100% at short range to 8.8% at long range, and the rest is PBE's. The share is half way down when two electrons are 0.40 Å apart."], "values": {"band_gap_by_DD-RSH-CAM_in_eV": 1.46, "excess_of_the_least_direct_gap_over_the_band_gap_by_DD-RSH-CAM_in_eV": 0, "electronic_permittivity_by_r²SCAN": 11.39, "inverse_range_of_the_screening_in_Å⁻¹": 1.2}, "structure": {"cell": {"a": 5.918, "c": 10.937}, "sites": [["Cd", "4a", 0, 0, 0], ["Si", "4b", 0, 0, 0.5], ["As", "8d", 0.2905, 0.25, 0.125]], "relaxed_in": "r²SCAN", "starting_structure": "a calculated one from the Materials Project"}, "notes_on_the_results": {"notes": ["The share at long range is the inverse of the electronic permittivity, which by perturbation theory in r²SCAN is 11.4, the mean of the principal values 11.3, 11.4 and 11.4.", "The inverse range, μ = 1.20 Å⁻¹, is fitted to the screening, as calculated at 778 wavevectors in the random-phase approximation on r²SCAN's bands.", "Band gap in DD-RSH-CAM, with spin–orbit coupling: 1.46 eV, direct, at Γ. Without the coupling the band gap is 1.51 eV."]}, "run_times": {"this_calculation": ["r²SCAN DFPT permittivity and Born charges with their ground state (8 atoms, 147 k-points, further k-points of its own for the field's response): 89 s on 4 vCPUs (Intel Xeon 6975P-C).", "RPA@r²SCAN dielectric matrix at one q-point with its ground state (8 atoms, 4 k-points, 799 empty bands, 150 eV screening cutoff): 10 s on 16 vCPUs (AMD EPYC).", "DD-RSH-CAM single point (8 atoms, 75 k-points): 22 s on 16 vCPUs (AMD EPYC).", "DD-RSH-CAM's screened stand-in single point with band energies (8 atoms, 75 k-points, bands at 4 k-points): 47 s on 16 vCPUs (AMD EPYC).", "r²SCAN+SOC single point with band energies (8 atoms, 32 k-points, with a search for the band edges over many further k-points): 58 s on 4 vCPUs (Intel Xeon Platinum 8124M).", "DD-RSH-CAM+SOC single point (8 atoms, 75 k-points): 3.5 min on 16 vCPUs (AMD EPYC).", "DD-RSH-CAM's screened stand-in+SOC single point with band energies (8 atoms, 75 k-points, bands at 1 k-point): 5.2 min on 16 vCPUs (Intel Xeon).", "Together these used 2.9 vCPU-hours."]}}